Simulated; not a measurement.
{"formula": "Cu3Ag", "space_group": "R-3m", "property": "optical response and colour of a metal", "method": {"name": "r²SCAN", "program": "dft", "known_error": "In our tests on 21 metals, its reflectance near 633 nm missed the measured one by 4 percentage points in the median, but by 19 to 28 in copper, TiN and AuAl₂, and in an earlier test by 38 in VN."}, "notes": ["The spectrum is that of independent particles, without local fields or spin–orbit coupling. The free electrons' damping isn't calculated, but taken as 0.1 eV. The transitions between bands are smeared by 0.1 eV, and their lifetimes, which would smooth peaks and dips, are left out.", "A reflectance is a flat surface's at normal incidence, and the colour is that of its mirror reflection in daylight. They and ε are means over polarisations. The film is free-standing and has that mean ε, and the sunlight is AM1.5G. The sphere is far smaller than the wavelength, and a value for a range is a mean over photon energy.", "r²SCAN puts the filled d bands of Cu and Ag too high, so any transitions from them begin too low, in a true metal by some tenths of an eV.", "The lowest plasmon is taken as the first energy at which ε₁ rises through zero with an ε₂ under 2, or under 5 if that zero is sharp."], "caution": "The crystal's structure or ground state is in some doubt; see the notes after the results.", "structure": {"cell": {"a": 2.669, "c": 50.88}, "sites": [["Cu", "3a", 0, 0, 0], ["Cu", "3b", 0, 0, 0.5], ["Cu", "6c", 0, 0, 0.1277], ["Cu", "6c", 0, 0, 0.2445], ["Ag", "6c", 0, 0, 0.3777]], "relaxed_in": "r²SCAN", "starting_structure": "a calculated one from the Open Quantum Materials Database"}, "values": {"unscreened_plasma_energy_of_free_electrons_eV": 8.81, "least_unscreened_plasma_energy_over_polarisations_eV": 8.5, "polarisation_of_plasmon_and_onset": "none, as they are those of the mean ε", "lowest_plasmon_eV": null, "interband_onset_eV": null, "reflectance_percent": {"450 nm": 57, "550 nm": 69, "633 nm": 77, "650 nm": 79}, "permittivity_at_633_nm": {"ε1": -12, "ε2": 6.6}, "interband_ε2": {"0.5 eV": 14, "0.75 eV": 3.8, "1 eV": 1.6, "1.25 eV": 0.81, "1.5 eV": 0.69, "2 eV": 5.8, "3 eV": 5.9, "5 eV": 5.4}, "plasmonic_quality_−ε1/ε2_at_633_nm": 1.7, "colour_CIELAB": {"L*": 87, "a*": 1, "b*": 11, "C*": 11}, "sunlight_absorbed_by_an_opaque_piece_percent": 18, "daylight_through_a_10_nm_film_percent": 44, "width_of_hyperbolic_range_eV": 0.0, "absorption_of_a_small_sphere_in_water_um2_per_um3": {"400 to 700 nm": 31, "700 to 1350 nm": 1.1}, "mean_interband_ε2_from_800_to_2500_nm": 2.9}, "ground_state": {"method": "r²SCAN", "program": "dft", "energy_above_hull_meV_per_atom": 116, "magnetic_order": "none"}, "notes_on_the_results": {"notes": ["The free electrons' plasma energy is 8.81 eV (9.0 across c and 8.5 along c). The mean ε₁ first rises through zero at 8.74 eV, but with an ε₂ of 2.0 that is too damped to count as a plasmon. With such a loss a zero counts only if its width is under a fifth of its energy, and this one's width is more than that energy. The mean ε has no plasmon up to 22 eV.", "Up to 8 eV, the mean ε₂ of the transitions between bands has a local peak of 6.6 at 4.5 eV. It is already over 1 at 0.3 eV, the lowest energy that is looked at, so no onset is given. But it falls under 1 higher up. Counting only energies below 5 eV, it stays there longest from 1.18 eV, and that stretch ends at 1.57 eV.", "At 633 nm, depending on the polarisation, it reflects 76% across c and 79% along c, a contrast of 3 points.", "The absorption of a small sphere of it in water has no strong, clear peak between 0.5 and 5 eV, but rises to 91 μm² per μm³ by 5 eV. The sphere's plasmon needs ε₁ near −3.5 and a small ε₂.", "The remaining notes are on the crystal's structure and ground state.", "Another structure of this formula, one from OQMD in space group P4/nmm, lies 58 meV per atom below the crystal."]}, "run_times": {"this_property": ["r²SCAN single point with independent-particle optics (8 atoms, 625 k-points, 114 bands, k·p interpolation between the k-points): 99 s on 4 vCPUs (Intel Xeon)."]}}